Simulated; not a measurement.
{"formula": "V6AuAl5", "space_group": "Immm", "property": "altermagnetism and spin splitting", "method": {"name": "r²SCAN", "program": "dft", "known_error": "Its classing of a given order agreed with a second analysis for all 137 antiferromagnets in our tests, so it is as sure as the calculated order and structure."}, "notes": ["In the calculated order, spins are opposed in all of the V2–V2 pairs at 2.65 Å and in all of the V1–V2 pairs at 2.73 Å. An element's sites are numbered as they come in the structure. The real crystal's pattern can be another.", "The values leave out spin–orbit coupling.", "The remaining notes are on the crystal's structure and ground state.", "A non-collinear magnetic order, of which none was calculated, may be lower.", "r²SCAN can give a metal moments that are too large, or that the real one lacks, and can choose the wrong order.", "r²SCAN's large moments on V made several metals' volumes over 5% too large in our tests."], "values": {"is_altermagnet": false, "largest_spin_moment_within_a_sphere_μB": 1.8}, "structure": {"cell": {"a": 4.067, "b": 8.146, "c": 10.688}, "sites": [["V", "4g", 0, 0.2685, 0], ["V", "8l", 0, 0.2391, 0.3291], ["Au", "2b", 0, 0.5, 0.5], ["Al", "2c", 0.5, 0.5, 0], ["Al", "4i", 0, 0, 0.1524], ["Al", "4j", 0.5, 0, 0.3252]], "relaxed_in": "r²SCAN", "starting_structure": "a calculated one from the Alexandria database"}, "ground_state": {"method": "r²SCAN", "program": "dft", "energy_above_hull_meV_per_atom": 0, "magnetic_order": "antiferromagnetic"}, "notes_on_the_results": {"notes": ["It isn't an altermagnet, since an inversion takes one spin's atoms to the other's, which makes the two spins' bands the same at every k-point. None of the orders that were searched is one."]}}